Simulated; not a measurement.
{"material": "RhPb₂ on β-Ga₂O₃(100)", "family": "contacts to zinc oxide and gallium oxide", "design": {"semiconductor": "beta-Ga2O3", "face": "(100)", "contact": "RhPb2"}, "name": "RhPb₂ on β-Ga₂O₃(100)", "semiconductor": "beta-Ga2O3", "semiconductor_face": "(100)", "contact": "RhPb2", "contact_structure": "relaxed from COD 1524519", "contact_space_group": "I4/mcm", "spin": "none, so any magnetic order is left out", "terminating_element": null, "segregated_element": null, "method": "Periodic cells of alternating semiconductor and contact, each with two interfaces and its own orientation of the contact, which takes the strain. The learned potential PET-MAD chose each cell's endings and arrangement. The DFT code then relaxed all but the semiconductor's middle in r²SCAN (PAW, 480 eV). A barrier joins r²SCAN's Fermi level to the bulk's HSE06 band edges through the electrostatic potential in that middle. It and the interface energy are means of the cell's two interfaces. The interface energy is against the bulk semiconductor and the strained contact, whose strain energy is the learned potential's, at the chemical potentials given, which are in the middle of any range that is left free, and against the pure element for any added atoms. That with no reservoir has each cell at the potentials that favour it least, of those that the two crystals allow. A relaxation has settled once its forces are under 0.12 eV/Å and the next step promises under 0.03 eV, or once they are under 0.35 eV/Å and two steps have gained under 0.03 eV.", "check_against_measurements": {"summary": "This method failed its comparison with measurements on such contacts. Against published electron barriers of 28 contacts on ZnO and β-Ga₂O₃, it was 0.57 eV off (root mean square), and 0.28 eV too low on average. The difference between two contacts was 0.75 eV off, which is worse than the 0.25 eV of predicting none, as it makes barriers vary with the metal far more than measured ones do. Compounds and interface energies are unchecked. That comparison came before the search was made to favour stoichiometric faces, and a rerun of most of its cases was still worse than predicting none. The calculated gaps of ZnO and β-Ga₂O₃ are only 2.50 and 4.19 eV, against a measured 3.35 (as quoted in Allen's thesis, University of Canterbury, 2008) and 4.88 (as quoted by Mock et al., Physical Review B 96, 245205, 2017), so hole barriers are probably too low. So these values are this method's, and aren't known to be a real contact's.", "properties": {}}, "notes": ["every interface is clean and at 0 K; the search lets the outer 3 to 4 Å of each crystal mix, which for a reactive metal can take up most or all of the contact, as that may be only 11 Å thick", "the search is short and can miss the lowest arrangement, and the barriers have no image lowering or band bending", "the k-mesh is shifted to leave out the zone's centre, so states at a band's very edge aren't sampled; a negative barrier means that the Fermi level lies in the band, and its size is rough", "in choosing the cells, any more or less O than a stoichiometric face has was priced at whichever end of the semiconductor's range of chemical potentials favours it least"], "caution": "Some of these results are doubtful; see the notes after them.", "electron_barrier_eV": 0.34, "hole_barrier_eV": 3.84, "hse06_band_gap_eV": 4.19, "interface_energy_J_per_m2": 0.98, "interface_energy_with_no_reservoir_J_per_m2": 1.04, "values_are": "means over the cells", "cells_without_a_result": 0, "barrier_standard_error_eV": 0.16, "barrier_standard_error_is": "from the 0.27 eV by which such a contact's cells usually scatter", "chemical_potentials_against_the_elements_eV": {"Ga": -2.61, "O": -1.74, "Rh": -0.17, "Pb": -0.08}, "cells": [{"contact_face": "(110)", "contact_strains_percent": [-1.3, -4.2], "area_angstrom2": 52.9, "formula": "Ga48O72Pb21Rh8", "electron_barrier_eV": 0.48, "hole_barrier_eV": 3.71, "interface_energy_J_per_m2": 0.9, "rough_electron_barriers_at_the_semiconductors_upper_and_lower_faces_from_the_field_in_its_middle_eV": [0.32, 0.64], "k_mesh": [6, 4, 1], "largest_force_eV_per_angstrom": 0.09, "relaxation_settled": true, "thickest_mixed_layer_angstrom": 0.0, "contact_atoms": 29, "contact_atoms_over_3.6_angstrom_from_the_semiconductors": 26, "structure_from_the_learned_potential": {"lattice_angstrom": [[0.0, 5.808, 0.0], [-9.115, 0.0, 0.0], [1.031, 1.379, 38.755]], "species": ["Pb", "Pb", "Pb", "Pb", "Pb", "Pb", "O", "O", "O", "O", "O", "O", "Ga", "Ga", "Ga", "Ga", "Ga", "Ga", "O", "O", "O", "O", "O", "O", "Ga", "Ga", "Ga", "Ga", "Ga", "Ga", "O", "O", "O", "O", "O", "O", "O", "O", "O", "O", "O", "O", "Ga", "Ga", "Ga", "Ga", "Ga", "Ga", "O", "O", "O", "O", "O", "O", "Ga", "Ga", "Ga", "Ga", "Ga", "Ga", "O", "O", "O", "O", "O", "O", "O", "O", "O", "O", "O", "O", "Ga", "Ga", "Ga", "Ga", "Ga", "Ga", "O", "O", "O", "O", "O", "O", "Ga", "Ga", "Ga", "Ga", "Ga", "Ga", "O", "O", "O", "O", "O", "O", "O", "O", "O", "O", "O", "O", "Ga", "Ga", "Ga", "Ga", "Ga", "Ga", "O", "O", "O", "O", "O", "O", "Ga", "Ga", "Ga", "Ga", "Ga", "Ga", "O", "O", "O", "O", "O", "O", "Pb", "Pb", "Pb", "Pb", "Pb", "Pb", "Pb", "Rh", "Rh", "Rh", "Rh", "Pb", "Pb", "Pb", "Pb", "Pb", "Pb", "Pb", "Pb", "Rh", "Rh", "Rh", "Rh"], "cartesian_positions_angstrom": [[-8.5, 0.025, -15.554], [-3.947, 2.932, -15.486], [-0.951, 2.935, -14.161], [-2.361, 0.027, -14.073], [-6.926, 2.931, -14.121], [-5.543, 0.029, -14.044], [-4.553, 1.679, -11.03], [-7.596, 1.684, -11.016], [-1.523, 1.681, -11.019], [-4.553, 4.214, -11.006], [-1.524, 4.209, -10.996], [-7.598, 4.208, -10.998], [-6.073, 2.945, -10.719], [0.002, 2.944, -10.706], [-3.044, 2.944, -10.712], [-4.555, 0.048, -10.085], [-7.595, 0.046, -10.089], [-1.518, 0.047, -10.08], [-6.075, 0.061, -9.046], [0.002, 0.061, -9.043], [-3.038, 0.062, -9.041], [-6.074, 2.913, -8.838], [-0.002, 2.913, -8.83], [-3.039, 2.912, -8.835], [-7.593, 2.948, -7.798], [-4.557, 2.948, -7.795], [-1.521, 2.948, -7.794], [-6.076, 5.77, -7.061], [0.001, 5.768, -7.06], [-3.039, 5.768, -7.058], [-7.594, 4.57, -6.982], [-4.558, 4.57, -6.98], [-1.518, 4.571, -6.98], [-7.594, 1.346, -6.884], [-4.557, 1.345, -6.884], [-1.52, 1.344, -6.884], [-3.038, 0.158, -5.057], [0.002, 0.157, -5.06], [-6.077, 0.157, -5.06], [-3.038, 2.77, -4.931], [0.0, 2.77, -4.931], [-6.076, 2.77, -4.931], [-1.519, 1.561, -4.864], [-7.596, 1.561, -4.864], [-4.557, 1.561, -4.864], [-3.038, 4.38, -4.054], [0.0, 4.38, -4.054], [-6.076, 4.38, -4.054], [-1.519, 4.423, -3.02], [-7.596, 4.423, -3.02], [-4.557, 4.423, -3.02], [-1.519, 1.426, -2.931], [-7.596, 1.426, -2.931], [-4.557, 1.426, -2.931], [0.0, 1.469, -1.897], [-6.076, 1.469, -1.897], [-3.038, 1.469, -1.897], [-1.519, 4.288, -1.087], [-7.596, 4.288, -1.087], [-4.557, 4.288, -1.087], [0.0, 3.079, -1.02], [-6.076, 3.079, -1.02], [-3.038, 3.079, -1.02], [0.0, 5.69, -0.913], [-6.076, 5.69, -0.913], [-3.038, 5.69, -0.913], [-1.519, 4.504, 0.913], [-7.596, 4.504, 0.913], [-4.557, 4.504, 0.913], [-1.519, 1.308, 1.02], [-7.596, 1.308, 1.02], [-4.557, 1.308, 1.02], [0.0, 0.099, 1.087], [-6.076, 0.099, 1.087], [-3.038, 0.099, 1.087], [-1.519, 2.918, 1.897], [-7.596, 2.918, 1.897], [-4.557, 2.918, 1.897], [0.0, 2.961, 2.931], [-6.076, 2.961, 2.931], [-3.038, 2.961, 2.931], [0.0, 5.772, 3.02], [-6.076, 5.772, 3.02], [-3.038, 5.772, 3.02], [-7.596, 0.006, 4.054], [-4.557, 0.006, 4.054], [-1.519, 0.006, 4.054], [0.0, 2.826, 4.864], [-6.076, 2.826, 4.864], [-3.038, 2.826, 4.864], [-7.596, 1.616, 4.931], [-4.557, 1.616, 4.931], [-1.519, 1.616, 4.931], [-7.596, 4.232, 5.069], [-4.558, 4.231, 5.066], [-1.521, 4.231, 5.066], [-0.001, 3.043, 6.894], [-6.078, 3.042, 6.894], [-3.04, 3.043, 6.896], [-0.001, 5.628, 6.997], [-6.081, 5.628, 6.997], [-3.041, 5.619, 7.01], [-1.516, 4.427, 7.05], [-4.568, 4.428, 7.05], [-7.598, 4.428, 7.065], [0.0, 1.443, 7.809], [-6.077, 1.444, 7.811], [-3.039, 1.442, 7.804], [-7.597, 1.475, 8.853], [-1.522, 1.473, 8.855], [-4.555, 1.473, 8.858], [-1.505, 4.322, 9.042], [-4.582, 4.322, 9.042], [-7.6, 4.326, 9.061], [-3.044, 4.345, 10.019], [-6.088, 4.344, 10.111], [-9.113, 4.344, 10.109], [-7.598, 1.448, 10.733], [-1.494, 1.448, 10.73], [-4.591, 1.449, 10.734], [-9.116, 0.18, 11.023], [-6.081, 0.18, 11.022], [-3.041, 0.166, 11.02], [-6.084, 2.709, 11.043], [-9.119, 2.709, 11.044], [-3.043, 2.723, 11.04], [-2.865, 4.358, 13.301], [-4.494, 1.416, 14.91], [-1.31, 1.418, 14.908], [0.078, 4.319, 14.904], [-5.865, 4.316, 14.89], [-7.463, 1.412, 16.372], [-2.908, 4.313, 16.514], [-0.624, 2.867, 17.415], [-5.195, 5.769, 17.408], [-0.621, 5.768, 17.409], [-5.192, 2.865, 17.414], [-2.908, 1.407, 18.152], [-7.463, 4.314, 18.142], [-8.963, 1.407, 19.785], [-4.407, 4.311, 19.811], [-1.406, 4.31, 19.81], [-5.964, 1.407, 19.792], [-7.463, 4.311, 21.443], [-2.912, 1.408, 21.512], [-0.629, 5.767, 22.153], [-5.196, 2.855, 22.165], [-0.625, 2.856, 22.157], [-5.192, 5.767, 22.163]]}, "structure_relaxed_in_r2scan": {"lattice_angstrom": [[0.0, 5.808, 0.0], [-9.115, 0.0, 0.0], [0.983, 1.38, 38.806]], "species": ["Pb", "Pb", "Pb", "Pb", "Pb", "Pb", "O", "O", "O", "O", "O", "O", "Ga", "Ga", "Ga", "Ga", "Ga", "Ga", "O", "O", "O", "O", "O", "O", "Ga", "Ga", "Ga", "Ga", "Ga", "Ga", "O", "O", "O", "O", "O", "O", "O", "O", "O", "O", "O", "O", "Ga", "Ga", "Ga", "Ga", "Ga", "Ga", "O", "O", "O", "O", "O", "O", "Ga", "Ga", "Ga", "Ga", "Ga", "Ga", "O", "O", "O", "O", "O", "O", "O", "O", "O", "O", "O", "O", "Ga", "Ga", "Ga", "Ga", "Ga", "Ga", "O", "O", "O", "O", "O", "O", "Ga", "Ga", "Ga", "Ga", "Ga", "Ga", "O", "O", "O", "O", "O", "O", "O", "O", "O", "O", "O", "O", "Ga", "Ga", "Ga", "Ga", "Ga", "Ga", "O", "O", "O", "O", "O", "O", "Ga", "Ga", "Ga", "Ga", "Ga", "Ga", "O", "O", "O", "O", "O", "O", "Pb", "Pb", "Pb", "Pb", "Pb", "Pb", "Pb", "Rh", "Rh", "Rh", "Rh", "Pb", "Pb", "Pb", "Pb", "Pb", "Pb", "Pb", "Pb", "Rh", "Rh", "Rh", "Rh"], "cartesian_positions_angstrom": [[-8.429, 0.031, -15.766], [-3.874, 2.938, -15.463], [-0.855, 2.942, -14.207], [-2.296, 0.033, -14.085], [-6.842, 2.94, -14.149], [-5.445, 0.034, -14.084], [-4.554, 1.682, -10.975], [-7.611, 1.683, -10.963], [-1.528, 1.684, -10.953], [-4.554, 4.205, -10.955], [-1.528, 4.203, -10.932], [-7.611, 4.204, -10.942], [-6.082, 2.941, -10.745], [-0.007, 2.941, -10.708], [-3.045, 2.941, -10.709], [-4.561, 0.045, -10.076], [-7.603, 0.045, -10.074], [-1.525, 0.045, -10.063], [-6.08, 0.058, -9.016], [-0.004, 0.059, -9.006], [-3.047, 0.059, -9.007], [-6.079, 2.917, -8.834], [-0.006, 2.916, -8.81], [-3.044, 2.917, -8.811], [-7.594, 2.949, -7.806], [-4.568, 2.95, -7.802], [-1.525, 2.95, -7.792], [-6.08, 5.765, -7.062], [-0.002, 5.763, -7.058], [-3.044, 5.763, -7.058], [-7.596, 4.563, -6.95], [-4.564, 4.563, -6.947], [-1.524, 4.565, -6.943], [-7.595, 1.346, -6.864], [-4.563, 1.345, -6.863], [-1.522, 1.343, -6.86], [-3.042, 0.164, -5.033], [0.0, 0.164, -5.034], [-6.079, 0.165, -5.033], [-3.038, 2.77, -4.931], [0.0, 2.77, -4.931], [-6.076, 2.77, -4.931], [-1.519, 1.561, -4.864], [-7.596, 1.561, -4.864], [-4.557, 1.561, -4.864], [-3.038, 4.38, -4.054], [0.0, 4.38, -4.054], [-6.076, 4.38, -4.054], [-1.519, 4.423, -3.02], [-7.596, 4.423, -3.02], [-4.557, 4.423, -3.02], [-1.519, 1.426, -2.931], [-7.596, 1.426, -2.931], [-4.557, 1.426, -2.931], [0.0, 1.469, -1.897], [-6.076, 1.469, -1.897], [-3.038, 1.469, -1.897], [-1.519, 4.288, -1.087], [-7.596, 4.288, -1.087], [-4.557, 4.288, -1.087], [0.0, 3.079, -1.02], [-6.076, 3.079, -1.02], [-3.038, 3.079, -1.02], [0.0, 5.69, -0.913], [-6.076, 5.69, -0.913], [-3.038, 5.69, -0.913], [-1.519, 4.504, 0.913], [-7.596, 4.504, 0.913], [-4.557, 4.504, 0.913], [-1.519, 1.308, 1.02], [-7.596, 1.308, 1.02], [-4.557, 1.308, 1.02], [0.0, 0.099, 1.087], [-6.076, 0.099, 1.087], [-3.038, 0.099, 1.087], [-1.519, 2.918, 1.897], [-7.596, 2.918, 1.897], [-4.557, 2.918, 1.897], [0.0, 2.961, 2.931], [-6.076, 2.961, 2.931], [-3.038, 2.961, 2.931], [0.0, 5.772, 3.02], [-6.076, 5.772, 3.02], [-3.038, 5.772, 3.02], [-7.596, 0.006, 4.054], [-4.557, 0.006, 4.054], [-1.519, 0.006, 4.054], [0.0, 2.826, 4.864], [-6.076, 2.826, 4.864], [-3.038, 2.826, 4.864], [-7.596, 1.616, 4.931], [-4.557, 1.616, 4.931], [-1.519, 1.616, 4.931], [-7.598, 4.222, 5.034], [-4.558, 4.222, 5.036], [-1.522, 4.222, 5.036], [0.001, 3.042, 6.861], [-6.081, 3.042, 6.861], [-3.04, 3.043, 6.864], [-0.0, 5.628, 6.943], [-6.083, 5.628, 6.942], [-3.042, 5.626, 6.952], [-1.519, 4.43, 7.055], [-4.564, 4.43, 7.055], [-7.599, 4.427, 7.061], [-0.001, 1.435, 7.788], [-6.084, 1.435, 7.787], [-3.042, 1.436, 7.794], [-7.6, 1.468, 8.811], [-1.518, 1.469, 8.805], [-4.567, 1.469, 8.804], [-1.514, 4.327, 9.007], [-4.573, 4.327, 9.007], [-7.601, 4.329, 9.019], [-3.044, 4.341, 10.046], [-6.083, 4.34, 10.085], [-9.118, 4.34, 10.085], [-7.601, 1.444, 10.709], [-1.516, 1.444, 10.7], [-4.573, 1.444, 10.699], [-9.118, 0.186, 10.95], [-6.084, 0.185, 10.951], [-3.046, 0.192, 10.908], [-6.084, 2.698, 10.971], [-9.118, 2.697, 10.97], [-3.046, 2.692, 10.93], [-2.858, 4.335, 13.577], [-4.437, 1.419, 14.962], [-1.294, 1.419, 14.934], [0.1, 4.32, 15.03], [-5.855, 4.32, 15.006], [-7.449, 1.416, 16.576], [-2.887, 4.317, 16.545], [-0.618, 2.874, 17.485], [-5.171, 5.758, 17.47], [-0.613, 5.76, 17.479], [-5.167, 2.877, 17.476], [-2.893, 1.41, 18.174], [-7.448, 4.317, 18.248], [-8.959, 1.412, 19.826], [-4.392, 4.316, 19.877], [-1.391, 4.316, 19.876], [-5.934, 1.412, 19.827], [-7.448, 4.315, 21.417], [-2.895, 1.415, 21.58], [-0.599, 5.767, 22.249], [-5.19, 2.871, 22.264], [-0.596, 2.867, 22.26], [-5.187, 5.763, 22.256]]}}, {"contact_face": "(112)", "contact_strains_percent": [3.9, -4.2], "area_angstrom2": 52.9, "formula": "Ga48O72Pb24Rh10", "electron_barrier_eV": 0.29, "hole_barrier_eV": 3.9, "interface_energy_J_per_m2": 1.02, "k_mesh": [6, 4, 1], "largest_force_eV_per_angstrom": 0.113, "relaxation_settled": true, "thickest_mixed_layer_angstrom": 0.0, "contact_atoms": 34, "contact_atoms_over_3.6_angstrom_from_the_semiconductors": 30, "structure_from_the_learned_potential": {"lattice_angstrom": [[0.0, 5.808, 0.0], [-9.115, 0.0, 0.0], [4.536, -1.097, 40.896]], "species": ["Rh", "Rh", "Pb", "Pb", "Pb", "Pb", "Pb", "Pb", "O", "O", "O", "O", "O", "O", "Ga", "Ga", "Ga", "Ga", "Ga", "Ga", "O", "O", "O", "O", "O", "O", "Ga", "Ga", "Ga", "Ga", "Ga", "Ga", "O", "O", "O", "O", "O", "O", "O", "O", "O", "O", "O", "O", "Ga", "Ga", "Ga", "Ga", "Ga", "Ga", "O", "O", "O", "O", "O", "O", "Ga", "Ga", "Ga", "Ga", "Ga", "Ga", "O", "O", "O", "O", "O", "O", "O", "O", "O", "O", "O", "O", "Ga", "Ga", "Ga", "Ga", "Ga", "Ga", "O", "O", "O", "O", "O", "O", "Ga", "Ga", "Ga", "Ga", "Ga", "Ga", "O", "O", "O", "O", "O", "O", "O", "O", "O", "O", "O", "O", "Ga", "Ga", "Ga", "Ga", "Ga", "Ga", "O", "O", "O", "O", "O", "O", "Ga", "Ga", "Ga", "Ga", "Ga", "Ga", "O", "O", "O", "O", "O", "O", "Pb", "Pb", "Pb", "Pb", "Rh", "Rh", "Pb", "Pb", "Rh", "Pb", "Rh", "Pb", "Pb", "Pb", "Rh", "Pb", "Rh", "Pb", "Pb", "Pb", "Rh", "Pb", "Rh", "Pb", "Pb", "Pb"], "cartesian_positions_angstrom": [[-5.306, 4.446, -16.151], [-0.747, 4.45, -16.146], [-1.434, 1.592, -15.962], [-4.621, 1.597, -15.962], [-7.586, 3.079, -14.857], [-3.023, 4.106, -14.42], [-5.936, 5.693, -13.627], [-0.1, 5.701, -13.621], [-4.559, 1.68, -11.032], [-1.516, 1.68, -11.032], [-7.594, 1.673, -11.022], [-4.564, 4.213, -11.025], [-1.513, 4.213, -11.024], [-7.596, 4.202, -11.005], [-3.039, 2.938, -10.732], [-6.077, 2.93, -10.714], [-9.115, 2.93, -10.714], [-4.554, 0.045, -10.088], [-1.519, 0.046, -10.088], [-7.594, 0.039, -10.077], [-3.037, 0.057, -9.051], [-0.002, 0.059, -9.045], [-6.072, 0.06, -9.044], [-3.038, 2.915, -8.852], [-6.075, 2.911, -8.84], [-0.0, 2.911, -8.84], [-4.554, 2.946, -7.802], [-1.522, 2.946, -7.802], [-7.595, 2.946, -7.798], [-3.038, 5.769, -7.058], [-0.001, 5.767, -7.057], [-6.075, 5.767, -7.057], [-4.555, 4.569, -6.987], [-1.52, 4.568, -6.987], [-7.595, 4.57, -6.988], [-4.554, 1.345, -6.889], [-1.521, 1.345, -6.889], [-7.595, 1.343, -6.888], [-3.038, 0.156, -5.063], [0.0, 0.156, -5.063], [-6.075, 0.156, -5.063], [-3.038, 2.77, -4.931], [0.0, 2.77, -4.931], [-6.076, 2.77, -4.931], [-1.519, 1.561, -4.864], [-7.596, 1.561, -4.864], [-4.557, 1.561, -4.864], [-3.038, 4.38, -4.054], [0.0, 4.38, -4.054], [-6.076, 4.38, -4.054], [-1.519, 4.423, -3.02], [-7.596, 4.423, -3.02], [-4.557, 4.423, -3.02], [-1.519, 1.426, -2.931], [-7.596, 1.426, -2.931], [-4.557, 1.426, -2.931], [0.0, 1.469, -1.897], [-6.076, 1.469, -1.897], [-3.038, 1.469, -1.897], [-1.519, 4.288, -1.087], [-7.596, 4.288, -1.087], [-4.557, 4.288, -1.087], [0.0, 3.079, -1.02], [-6.076, 3.079, -1.02], [-3.038, 3.079, -1.02], [0.0, 5.69, -0.913], [-6.076, 5.69, -0.913], [-3.038, 5.69, -0.913], [-1.519, 4.504, 0.913], [-7.596, 4.504, 0.913], [-4.557, 4.504, 0.913], [-1.519, 1.308, 1.02], [-7.596, 1.308, 1.02], [-4.557, 1.308, 1.02], [0.0, 0.099, 1.087], [-6.076, 0.099, 1.087], [-3.038, 0.099, 1.087], [-1.519, 2.918, 1.897], [-7.596, 2.918, 1.897], [-4.557, 2.918, 1.897], [0.0, 2.961, 2.931], [-6.076, 2.961, 2.931], [-3.038, 2.961, 2.931], [0.0, 5.772, 3.02], [-6.076, 5.772, 3.02], [-3.038, 5.772, 3.02], [-7.596, 0.006, 4.054], [-4.557, 0.006, 4.054], [-1.519, 0.006, 4.054], [0.0, 2.826, 4.864], [-6.076, 2.826, 4.864], [-3.038, 2.826, 4.864], [-7.596, 1.616, 4.931], [-4.557, 1.616, 4.931], [-1.519, 1.616, 4.931], [-7.596, 4.231, 5.069], [-4.556, 4.23, 5.067], [-1.52, 4.23, 5.067], [-6.073, 3.045, 6.893], [-0.003, 3.045, 6.894], [-3.038, 3.043, 6.896], [-3.039, 5.627, 6.995], [-0.004, 5.625, 6.998], [-6.074, 5.626, 6.998], [-7.597, 4.43, 7.056], [-4.557, 4.428, 7.056], [-1.522, 4.428, 7.056], [-6.071, 1.444, 7.802], [-0.003, 1.444, 7.803], [-3.037, 1.442, 7.807], [-7.595, 1.477, 8.84], [-1.52, 1.469, 8.858], [-4.555, 1.469, 8.857], [-7.597, 4.331, 9.044], [-4.551, 4.327, 9.054], [-1.527, 4.327, 9.054], [-6.075, 4.355, 10.079], [-0.003, 4.355, 10.08], [-3.039, 4.324, 10.1], [-7.596, 1.463, 10.711], [-4.566, 1.459, 10.733], [-1.512, 1.459, 10.734], [-6.081, 0.187, 11.015], [0.006, 0.187, 11.017], [-6.088, 2.721, 11.029], [0.008, 2.722, 11.031], [-3.038, 0.154, 11.056], [-3.04, 2.689, 11.041], [-7.6, 4.41, 13.359], [-3.04, 5.514, 13.823], [-5.928, 1.442, 14.653], [-0.158, 1.445, 14.66], [-5.323, 4.327, 14.985], [-0.764, 4.325, 14.986], [-3.044, 2.681, 15.484], [-7.6, 4.067, 16.578], [-5.336, 2.563, 17.334], [-4.572, 5.567, 17.308], [-0.756, 2.567, 17.336], [-1.515, 5.564, 17.309], [-7.602, 1.049, 18.102], [-3.046, 2.489, 18.971], [-0.795, 0.944, 19.831], [-0.027, 3.845, 19.842], [-5.296, 0.946, 19.831], [-6.061, 3.844, 19.842], [-3.045, 5.22, 20.669], [-7.603, 0.851, 21.532], [-5.349, 5.135, 22.338], [-4.568, 2.134, 22.362], [-0.745, 5.138, 22.339], [-1.522, 2.133, 22.359], [-7.603, 3.627, 23.168], [-3.047, 4.888, 24.098]]}, "structure_relaxed_in_r2scan": {"lattice_angstrom": [[0.0, 5.808, 0.0], [-9.115, 0.0, 0.0], [4.54, -1.145, 41.009]], "species": ["Rh", "Rh", "Pb", "Pb", "Pb", "Pb", "Pb", "Pb", "O", "O", "O", "O", "O", "O", "Ga", "Ga", "Ga", "Ga", "Ga", "Ga", "O", "O", "O", "O", "O", "O", "Ga", "Ga", "Ga", "Ga", "Ga", "Ga", "O", "O", "O", "O", "O", "O", "O", "O", "O", "O", "O", "O", "Ga", "Ga", "Ga", "Ga", "Ga", "Ga", "O", "O", "O", "O", "O", "O", "Ga", "Ga", "Ga", "Ga", "Ga", "Ga", "O", "O", "O", "O", "O", "O", "O", "O", "O", "O", "O", "O", "Ga", "Ga", "Ga", "Ga", "Ga", "Ga", "O", "O", "O", "O", "O", "O", "Ga", "Ga", "Ga", "Ga", "Ga", "Ga", "O", "O", "O", "O", "O", "O", "O", "O", "O", "O", "O", "O", "Ga", "Ga", "Ga", "Ga", "Ga", "Ga", "O", "O", "O", "O", "O", "O", "Ga", "Ga", "Ga", "Ga", "Ga", "Ga", "O", "O", "O", "O", "O", "O", "Pb", "Pb", "Pb", "Pb", "Rh", "Rh", "Pb", "Pb", "Rh", "Pb", "Rh", "Pb", "Pb", "Pb", "Rh", "Pb", "Rh", "Pb", "Pb", "Pb", "Rh", "Pb", "Rh", "Pb", "Pb", "Pb"], "cartesian_positions_angstrom": [[-5.238, 4.454, -16.232], [-0.815, 4.458, -16.23], [-1.44, 1.577, -16.05], [-4.614, 1.576, -16.046], [-7.584, 3.022, -14.965], [-3.024, 4.072, -14.427], [-5.922, 5.611, -13.693], [-0.128, 5.618, -13.694], [-4.56, 1.689, -10.978], [-1.514, 1.689, -10.978], [-7.595, 1.686, -10.959], [-4.568, 4.21, -10.962], [-1.507, 4.21, -10.962], [-7.595, 4.197, -10.931], [-3.037, 2.946, -10.742], [-6.078, 2.936, -10.7], [-9.112, 2.936, -10.699], [-4.558, 0.05, -10.076], [-1.516, 0.05, -10.076], [-7.595, 0.044, -10.066], [-3.037, 0.058, -9.02], [-0.001, 0.061, -9.01], [-6.074, 0.061, -9.01], [-3.038, 2.922, -8.835], [-6.075, 2.917, -8.809], [-0.0, 2.917, -8.809], [-4.549, 2.951, -7.8], [-1.526, 2.951, -7.8], [-7.595, 2.95, -7.789], [-3.038, 5.768, -7.058], [-0.001, 5.766, -7.056], [-6.074, 5.766, -7.056], [-4.554, 4.566, -6.954], [-1.522, 4.566, -6.954], [-7.595, 4.568, -6.95], [-4.553, 1.346, -6.867], [-1.522, 1.346, -6.867], [-7.595, 1.344, -6.863], [-3.038, 0.165, -5.037], [-0.001, 0.165, -5.038], [-6.075, 0.165, -5.038], [-3.038, 2.77, -4.931], [0.0, 2.77, -4.931], [-6.076, 2.77, -4.931], [-1.519, 1.561, -4.864], [-7.596, 1.561, -4.864], [-4.557, 1.561, -4.864], [-3.038, 4.38, -4.054], [0.0, 4.38, -4.054], [-6.076, 4.38, -4.054], [-1.519, 4.423, -3.02], [-7.596, 4.423, -3.02], [-4.557, 4.423, -3.02], [-1.519, 1.426, -2.931], [-7.596, 1.426, -2.931], [-4.557, 1.426, -2.931], [0.0, 1.469, -1.897], [-6.076, 1.469, -1.897], [-3.038, 1.469, -1.897], [-1.519, 4.288, -1.087], [-7.596, 4.288, -1.087], [-4.557, 4.288, -1.087], [0.0, 3.079, -1.02], [-6.076, 3.079, -1.02], [-3.038, 3.079, -1.02], [0.0, 5.69, -0.913], [-6.076, 5.69, -0.913], [-3.038, 5.69, -0.913], [-1.519, 4.504, 0.913], [-7.596, 4.504, 0.913], [-4.557, 4.504, 0.913], [-1.519, 1.308, 1.02], [-7.596, 1.308, 1.02], [-4.557, 1.308, 1.02], [0.0, 0.099, 1.087], [-6.076, 0.099, 1.087], [-3.038, 0.099, 1.087], [-1.519, 2.918, 1.897], [-7.596, 2.918, 1.897], [-4.557, 2.918, 1.897], [0.0, 2.961, 2.931], [-6.076, 2.961, 2.931], [-3.038, 2.961, 2.931], [0.0, 5.772, 3.02], [-6.076, 5.772, 3.02], [-3.038, 5.772, 3.02], [-7.596, 0.006, 4.054], [-4.557, 0.006, 4.054], [-1.519, 0.006, 4.054], [0.0, 2.826, 4.864], [-6.076, 2.826, 4.864], [-3.038, 2.826, 4.864], [-7.596, 1.616, 4.931], [-4.557, 1.616, 4.931], [-1.519, 1.616, 4.931], [-7.596, 4.223, 5.038], [-4.557, 4.222, 5.038], [-1.52, 4.222, 5.038], [-6.075, 3.046, 6.864], [-0.003, 3.046, 6.865], [-3.039, 3.045, 6.865], [-3.039, 5.629, 6.947], [-0.002, 5.631, 6.947], [-6.076, 5.632, 6.947], [-7.596, 4.433, 7.051], [-4.559, 4.431, 7.05], [-1.52, 4.431, 7.05], [-6.074, 1.44, 7.789], [-0.004, 1.44, 7.789], [-3.039, 1.438, 7.788], [-7.596, 1.475, 8.804], [-1.523, 1.471, 8.813], [-4.556, 1.471, 8.813], [-7.597, 4.34, 9.007], [-4.56, 4.333, 9.009], [-1.518, 4.333, 9.01], [-6.08, 4.356, 10.068], [0.001, 4.356, 10.068], [-3.039, 4.337, 10.058], [-7.596, 1.458, 10.693], [-4.561, 1.464, 10.708], [-1.517, 1.463, 10.708], [-6.075, 0.201, 10.943], [-0.003, 0.201, 10.943], [-6.079, 2.71, 10.954], [0.0, 2.71, 10.954], [-3.04, 0.178, 10.952], [-3.039, 2.704, 10.966], [-7.598, 4.321, 13.45], [-3.04, 5.505, 13.869], [-5.893, 1.481, 14.716], [-0.19, 1.482, 14.718], [-5.348, 4.354, 15.094], [-0.736, 4.353, 15.094], [-3.042, 2.737, 15.594], [-7.599, 4.06, 16.7], [-5.275, 2.506, 17.388], [-4.568, 5.57, 17.404], [-0.811, 2.505, 17.39], [-1.517, 5.568, 17.405], [-7.6, 1.039, 18.204], [-3.043, 2.49, 19.056], [-0.767, 0.92, 19.916], [-0.028, 3.83, 19.884], [-5.319, 0.922, 19.915], [-6.058, 3.83, 19.883], [-3.043, 5.223, 20.728], [-7.6, 0.87, 21.606], [-5.326, 5.111, 22.367], [-4.563, 2.115, 22.404], [-0.761, 5.111, 22.369], [-1.524, 2.113, 22.403], [-7.601, 3.611, 23.191], [-3.043, 4.822, 24.137]]}}, {"contact_face": "(112)", "contact_strains_percent": [3.9, -4.2], "area_angstrom2": 52.9, "formula": "Ga48O72Pb20Rh8", "electron_barrier_eV": 0.26, "hole_barrier_eV": 3.93, "interface_energy_J_per_m2": 1.02, "rough_electron_barriers_at_the_semiconductors_upper_and_lower_faces_from_the_field_in_its_middle_eV": [0.17, 0.35], "k_mesh": [6, 4, 1], "largest_force_eV_per_angstrom": 0.102, "relaxation_settled": true, "thickest_mixed_layer_angstrom": 0.0, "contact_atoms": 28, "contact_atoms_over_3.6_angstrom_from_the_semiconductors": 24, "structure_from_the_learned_potential": {"lattice_angstrom": [[0.0, 5.808, 0.0], [-9.115, 0.0, 0.0], [-2.692, 2.134, 38.392]], "species": ["Rh", "Rh", "Pb", "Pb", "Pb", "Pb", "Pb", "Pb", "O", "O", "O", "O", "O", "O", "Ga", "Ga", "Ga", "Ga", "Ga", "Ga", "O", "O", "O", "O", "O", "O", "Ga", "Ga", "Ga", "Ga", "Ga", "Ga", "O", "O", "O", "O", "O", "O", "O", "O", "O", "O", "O", "O", "Ga", "Ga", "Ga", "Ga", "Ga", "Ga", "O", "O", "O", "O", "O", "O", "Ga", "Ga", "Ga", "Ga", "Ga", "Ga", "O", "O", "O", "O", "O", "O", "O", "O", "O", "O", "O", "O", "Ga", "Ga", "Ga", "Ga", "Ga", "Ga", "O", "O", "O", "O", "O", "O", "Ga", "Ga", "Ga", "Ga", "Ga", "Ga", "O", "O", "O", "O", "O", "O", "O", "O", "O", "O", "O", "O", "Ga", "Ga", "Ga", "Ga", "Ga", "Ga", "O", "O", "O", "O", "O", "O", "Ga", "Ga", "Ga", "Ga", "Ga", "Ga", "O", "O", "O", "O", "O", "O", "Pb", "Pb", "Pb", "Pb", "Rh", "Rh", "Pb", "Pb", "Pb", "Pb", "Rh", "Rh", "Pb", "Pb", "Pb", "Pb", "Rh", "Rh", "Pb", "Pb"], "cartesian_positions_angstrom": [[-5.649, 1.523, -16.131], [-1.094, 1.522, -16.142], [-1.789, 4.381, -15.977], [-4.972, 4.382, -15.972], [-7.929, 2.894, -14.863], [-3.367, 1.884, -14.413], [-0.428, 0.271, -13.634], [-6.289, 0.271, -13.617], [-1.508, 1.671, -11.059], [-4.563, 1.68, -11.045], [-7.588, 1.688, -11.03], [-1.52, 4.208, -11.004], [-4.559, 4.21, -11.008], [-7.596, 4.218, -10.997], [-3.04, 2.945, -10.734], [0.002, 2.958, -10.718], [-6.074, 2.96, -10.712], [-4.556, 0.048, -10.094], [-1.52, 0.046, -10.084], [-7.595, 0.055, -10.074], [-3.04, 0.066, -9.053], [-0.002, 0.067, -9.044], [-6.071, 0.065, -9.046], [-3.036, 2.906, -8.854], [0.001, 2.908, -8.844], [-6.074, 2.91, -8.839], [-1.52, 2.946, -7.804], [-7.595, 2.947, -7.798], [-4.552, 2.946, -7.802], [-3.038, 5.77, -7.059], [-0.001, 5.769, -7.057], [-6.074, 5.768, -7.058], [-1.52, 4.57, -6.994], [-7.595, 4.572, -6.991], [-4.554, 4.569, -6.99], [-4.554, 1.345, -6.888], [-7.595, 1.344, -6.889], [-1.52, 1.345, -6.889], [-3.037, 0.156, -5.064], [-0.0, 0.156, -5.064], [-6.075, 0.155, -5.065], [-3.038, 2.77, -4.931], [0.0, 2.77, -4.931], [-6.076, 2.77, -4.931], [-1.519, 1.561, -4.864], [-7.596, 1.561, -4.864], [-4.557, 1.561, -4.864], [-3.038, 4.38, -4.054], [0.0, 4.38, -4.054], [-6.076, 4.38, -4.054], [-1.519, 4.423, -3.02], [-7.596, 4.423, -3.02], [-4.557, 4.423, -3.02], [-1.519, 1.426, -2.931], [-7.596, 1.426, -2.931], [-4.557, 1.426, -2.931], [0.0, 1.469, -1.897], [-6.076, 1.469, -1.897], [-3.038, 1.469, -1.897], [-1.519, 4.288, -1.087], [-7.596, 4.288, -1.087], [-4.557, 4.288, -1.087], [0.0, 3.079, -1.02], [-6.076, 3.079, -1.02], [-3.038, 3.079, -1.02], [0.0, 5.69, -0.913], [-6.076, 5.69, -0.913], [-3.038, 5.69, -0.913], [-1.519, 4.504, 0.913], [-7.596, 4.504, 0.913], [-4.557, 4.504, 0.913], [-1.519, 1.308, 1.02], [-7.596, 1.308, 1.02], [-4.557, 1.308, 1.02], [0.0, 0.099, 1.087], [-6.076, 0.099, 1.087], [-3.038, 0.099, 1.087], [-1.519, 2.918, 1.897], [-7.596, 2.918, 1.897], [-4.557, 2.918, 1.897], [0.0, 2.961, 2.931], [-6.076, 2.961, 2.931], [-3.038, 2.961, 2.931], [0.0, 5.772, 3.02], [-6.076, 5.772, 3.02], [-3.038, 5.772, 3.02], [-7.596, 0.006, 4.054], [-4.557, 0.006, 4.054], [-1.519, 0.006, 4.054], [0.0, 2.826, 4.864], [-6.076, 2.826, 4.864], [-3.038, 2.826, 4.864], [-7.596, 1.616, 4.931], [-4.557, 1.616, 4.931], [-1.519, 1.616, 4.931], [-7.594, 4.232, 5.069], [-4.558, 4.232, 5.068], [-1.519, 4.232, 5.069], [-3.041, 3.042, 6.893], [-6.076, 3.042, 6.894], [-9.111, 3.042, 6.893], [-6.077, 5.625, 7.005], [0.003, 5.622, 7.002], [-3.042, 5.622, 7.003], [-1.52, 4.427, 7.057], [-7.595, 4.426, 7.058], [-4.56, 4.426, 7.058], [-3.04, 1.442, 7.803], [-9.109, 1.442, 7.803], [-6.074, 1.444, 7.81], [-1.518, 1.47, 8.842], [-4.557, 1.479, 8.859], [-7.593, 1.479, 8.858], [-1.52, 4.312, 9.045], [-7.589, 4.321, 9.056], [-4.565, 4.321, 9.056], [0.001, 4.332, 10.08], [-3.041, 4.331, 10.082], [-6.077, 4.364, 10.101], [-1.519, 1.43, 10.711], [-4.548, 1.436, 10.734], [-7.603, 1.437, 10.734], [-0.006, 0.165, 11.01], [-3.028, 0.165, 11.01], [-6.075, 0.2, 11.02], [-0.008, 2.699, 11.037], [-3.033, 2.699, 11.039], [-6.079, 2.734, 11.079], [-1.51, 4.291, 13.355], [-6.069, 3.155, 13.829], [-3.184, 1.424, 14.665], [-8.952, 1.42, 14.66], [-8.345, 4.342, 14.985], [-3.792, 4.34, 14.99], [-6.066, 0.175, 15.499], [-1.509, 4.598, 16.576], [-7.597, 3.102, 17.32], [-4.537, 3.102, 17.326], [-8.354, 0.289, 17.333], [-3.776, 0.288, 17.334], [-1.508, 1.812, 18.103], [-6.068, 0.336, 19.006], [-3.038, 4.879, 19.853], [-9.095, 4.876, 19.856], [-3.814, 1.884, 19.829], [-8.319, 1.887, 19.831], [-6.068, 3.381, 20.667], [-1.507, 2.128, 21.569]]}, "structure_relaxed_in_r2scan": {"lattice_angstrom": [[0.0, 5.808, 0.0], [-9.115, 0.0, 0.0], [-2.697, 2.206, 38.522]], "species": ["Rh", "Rh", "Pb", "Pb", "Pb", "Pb", "Pb", "Pb", "O", "O", "O", "O", "O", "O", "Ga", "Ga", "Ga", "Ga", "Ga", "Ga", "O", "O", "O", "O", "O", "O", "Ga", "Ga", "Ga", "Ga", "Ga", "Ga", "O", "O", "O", "O", "O", "O", "O", "O", "O", "O", "O", "O", "Ga", "Ga", "Ga", "Ga", "Ga", "Ga", "O", "O", "O", "O", "O", "O", "Ga", "Ga", "Ga", "Ga", "Ga", "Ga", "O", "O", "O", "O", "O", "O", "O", "O", "O", "O", "O", "O", "Ga", "Ga", "Ga", "Ga", "Ga", "Ga", "O", "O", "O", "O", "O", "O", "Ga", "Ga", "Ga", "Ga", "Ga", "Ga", "O", "O", "O", "O", "O", "O", "O", "O", "O", "O", "O", "O", "Ga", "Ga", "Ga", "Ga", "Ga", "Ga", "O", "O", "O", "O", "O", "O", "Ga", "Ga", "Ga", "Ga", "Ga", "Ga", "O", "O", "O", "O", "O", "O", "Pb", "Pb", "Pb", "Pb", "Rh", "Rh", "Pb", "Pb", "Pb", "Pb", "Rh", "Rh", "Pb", "Pb", "Pb", "Pb", "Rh", "Rh", "Pb", "Pb"], "cartesian_positions_angstrom": [[-5.565, 1.496, -16.186], [-1.134, 1.444, -16.22], [-1.76, 4.358, -16.096], [-4.977, 4.375, -16.064], [-7.941, 2.91, -14.967], [-3.325, 1.98, -14.415], [-0.403, 0.302, -13.708], [-6.243, 0.359, -13.672], [-1.513, 1.678, -10.992], [-4.576, 1.684, -10.977], [-7.598, 1.695, -10.951], [-1.522, 4.2, -10.957], [-4.567, 4.204, -10.957], [-7.601, 4.206, -10.938], [-3.046, 2.941, -10.745], [-0.002, 2.951, -10.705], [-6.082, 2.955, -10.695], [-4.565, 0.044, -10.078], [-1.523, 0.042, -10.075], [-7.6, 0.049, -10.064], [-3.044, 0.059, -9.022], [-0.008, 0.059, -9.012], [-6.079, 0.058, -9.01], [-3.042, 2.914, -8.837], [-0.005, 2.917, -8.813], [-6.08, 2.919, -8.806], [-1.53, 2.95, -7.802], [-7.601, 2.95, -7.788], [-4.552, 2.95, -7.8], [-3.041, 5.768, -7.06], [-0.005, 5.765, -7.056], [-6.078, 5.764, -7.056], [-1.526, 4.566, -6.956], [-7.6, 4.568, -6.949], [-4.556, 4.566, -6.954], [-4.557, 1.345, -6.867], [-7.599, 1.343, -6.864], [-1.525, 1.345, -6.868], [-3.039, 0.164, -5.037], [-0.003, 0.164, -5.038], [-6.076, 0.164, -5.039], [-3.038, 2.77, -4.931], [0.0, 2.77, -4.931], [-6.076, 2.77, -4.931], [-1.519, 1.561, -4.864], [-7.596, 1.561, -4.864], [-4.557, 1.561, -4.864], [-3.038, 4.38, -4.054], [0.0, 4.38, -4.054], [-6.076, 4.38, -4.054], [-1.519, 4.423, -3.02], [-7.596, 4.423, -3.02], [-4.557, 4.423, -3.02], [-1.519, 1.426, -2.931], [-7.596, 1.426, -2.931], [-4.557, 1.426, -2.931], [0.0, 1.469, -1.897], [-6.076, 1.469, -1.897], [-3.038, 1.469, -1.897], [-1.519, 4.288, -1.087], [-7.596, 4.288, -1.087], [-4.557, 4.288, -1.087], [0.0, 3.079, -1.02], [-6.076, 3.079, -1.02], [-3.038, 3.079, -1.02], [0.0, 5.69, -0.913], [-6.076, 5.69, -0.913], [-3.038, 5.69, -0.913], [-1.519, 4.504, 0.913], [-7.596, 4.504, 0.913], [-4.557, 4.504, 0.913], [-1.519, 1.308, 1.02], [-7.596, 1.308, 1.02], [-4.557, 1.308, 1.02], [0.0, 0.099, 1.087], [-6.076, 0.099, 1.087], [-3.038, 0.099, 1.087], [-1.519, 2.918, 1.897], [-7.596, 2.918, 1.897], [-4.557, 2.918, 1.897], [0.0, 2.961, 2.931], [-6.076, 2.961, 2.931], [-3.038, 2.961, 2.931], [0.0, 5.772, 3.02], [-6.076, 5.772, 3.02], [-3.038, 5.772, 3.02], [-7.596, 0.006, 4.054], [-4.557, 0.006, 4.054], [-1.519, 0.006, 4.054], [0.0, 2.826, 4.864], [-6.076, 2.826, 4.864], [-3.038, 2.826, 4.864], [-7.596, 1.616, 4.931], [-4.557, 1.616, 4.931], [-1.519, 1.616, 4.931], [-7.595, 4.223, 5.038], [-4.558, 4.223, 5.039], [-1.519, 4.223, 5.04], [-3.04, 3.043, 6.865], [-6.076, 3.043, 6.866], [-9.113, 3.043, 6.865], [-6.076, 5.626, 6.955], [0.001, 5.626, 6.952], [-3.039, 5.626, 6.952], [-1.519, 4.429, 7.055], [-7.596, 4.428, 7.053], [-4.557, 4.428, 7.053], [-3.041, 1.436, 7.791], [-9.111, 1.436, 7.791], [-6.076, 1.437, 7.793], [-1.519, 1.467, 8.807], [-4.559, 1.471, 8.817], [-7.594, 1.471, 8.817], [-1.519, 4.318, 9.01], [-7.597, 4.325, 9.012], [-4.555, 4.326, 9.011], [-0.001, 4.33, 10.07], [-3.037, 4.329, 10.07], [-6.076, 4.352, 10.06], [-1.519, 1.433, 10.696], [-4.553, 1.431, 10.712], [-7.599, 1.431, 10.712], [-0.0, 0.177, 10.936], [-3.037, 0.177, 10.936], [-6.076, 0.187, 10.949], [0.0, 2.688, 10.968], [-3.038, 2.688, 10.967], [-6.076, 2.713, 10.971], [-1.503, 4.382, 13.472], [-6.074, 3.13, 13.898], [-3.197, 1.384, 14.749], [-8.947, 1.388, 14.774], [-8.371, 4.309, 15.096], [-3.763, 4.301, 15.084], [-6.067, 0.127, 15.571], [-1.509, 4.618, 16.712], [-7.576, 3.114, 17.419], [-4.559, 3.105, 17.4], [-8.29, 0.346, 17.401], [-3.837, 0.338, 17.386], [-1.507, 1.842, 18.206], [-6.065, 0.335, 19.088], [-3.037, 4.876, 19.878], [-9.091, 4.888, 19.9], [-3.821, 1.926, 19.868], [-8.314, 1.932, 19.897], [-6.064, 3.41, 20.718], [-1.491, 2.156, 21.62]]}}], "notes_on_the_results": {"notes": ["at electron barriers under 0.31 eV the Fermi level is inside r²SCAN's own conduction band, whose electrons may hold the barrier up", "the search could add or remove atoms at the chemical potentials given, as if from a reservoir, and the interface energy includes what that gained; had the two crystals been their only source, with pure elements left over, the same cells would give 1.04 J/m², or less if those elements reacted in turn", "the valence edge is the highest level on the k-mesh, without spin–orbit coupling, so the gap and the hole barrier may be a little over this method's converged values"]}, "run_times": ["structure search with the learned potential PET-MAD, 3 runs (148 to 154 atoms): 605 to 660 s each on 16 vCPUs (AMD EPYC).", "r²SCAN relaxation, 3 runs (148 to 154 atoms): 163 to 177 s each on 16 vCPUs (AMD EPYC).", "r²SCAN single point (149 atoms): 877 s on 16 vCPUs (AMD EPYC).", "r²SCAN single point, 2 runs (148 to 154 atoms): 327 to 412 s each on 16 vCPUs (AMD EPYC)."]}